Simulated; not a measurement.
{"formula": "IrIn3Sn", "space_group": "C2/m", "property": "relaxed structure and formation energy", "method": {"name": "r²SCAN", "program": "dft", "known_error": "On alloys and other crystals with few anions or none in our tests, it missed measured formation enthalpies by 0.05 eV per atom and volumes by 1.5% on average. Its competing phases and elements may have used any of our builds. Put on one zero, their energies agreed within 0.13 meV per atom in nine of ten, but about one magnetic run in fifty ended in another state."}, "notes": ["A learned potential took the relaxation's first steps, and DFT finished it. No distortion of lower symmetry was looked for, except any that an order of spins or orbitals brings, so the crystal may be unstable against one.", "The values with spin–orbit coupling rest on a further run, with no atom moved. All the others leave it out.", "The hull is built from a list of measured and predicted phases of these elements, in the same method. Most of those were relaxed by a learned potential and then loosely by DFT, which in a few left the potential's cell as it was.", "In our tests the cohesive energies of 22 transition metals missed by 0.4 eV per atom on average, and a compound carries its elements' errors in proportion.", "The states at the Fermi level are averaged over about 0.1 eV.", "A label such as In1 counts that element's sites, in the structure's order.", "The formation energy is relative to fcc Ir, tetragonal In and grey Sn.", "Our list of phases has no other structure of this formula, so none was compared.", "r²SCAN puts grey tin, the reference for Sn, about 0.1 eV per atom too far below white tin, the metal (against the real difference in Mehl et al., arXiv:2010.07168). So a metal's formation energy can be about 0.1 eV too high for each Sn atom, as our fit to measured intermetallics also finds, with a wide scatter. That changes its energy above the hull only where elemental Sn is a competing phase."], "values": {"formation_energy_eV_per_atom": -0.106, "energy_above_hull_meV_per_atom": 126, "cohesive_energy_eV_per_atom": 3.62, "band_gap_eV": 0.0, "states_at_fermi_level_per_eV_per_atom": 0.5, "unenhanced_sommerfeld_coefficient_mJ_per_K2_per_mol_of_atoms": 1.17, "density_g_per_cm3": 9.03, "volume_Å3_per_atom": 24.11, "magnetic_order": "none", "formation_energy_with_spin_orbit_eV_per_atom": -0.1, "band_gap_with_spin_orbit_eV": 0.0, "states_at_fermi_level_with_spin_orbit_per_eV_per_atom": 0.49, "dimensions_of_bonding": 3, "is_polar": false, "nearest_neighbours_Å": {"Ir–In": 2.69, "Ir–Sn": 2.7}, "neighbours": {"Ir": "6 In at 2.69 to 2.90 Å and 2 Sn at 2.70 Å", "In1": "2 Ir at 2.73 and 2.90 Å, 5 In (1 at 3.03, 2 at 3.22 and 2 at 3.45 Å) and 1 Sn at 3.25 Å", "In2": "2 Ir at 2.69 and 2.81 Å, 2 Sn at 3.05 and 3.31 Å and 4 In (2 at 3.13, 1 at 3.22 and 1 at 3.45 Å)", "Sn": "2 Ir at 2.70 Å (109° apart), 5 In (2 at 3.05, 1 at 3.25 and 2 at 3.31 Å) and 1 Sn at 3.14 Å"}, "lowest_mixture_of_other_formulas": [{"formula": "Ir2In9", "space_group": "P2_1/c", "share_of_atoms": 0.629, "formation_energy_eV_per_atom": -0.212, "structure_is_by_analogy": true}, {"formula": "Ir3In3Sn4", "space_group": "Im-3m", "share_of_atoms": 0.286, "formation_energy_eV_per_atom": -0.346, "structure_is_from": "our own calculations"}, {"formula": "Sn", "share_of_atoms": 0.086}], "energy_above_that_mixture_meV_per_atom": 126}, "structure": {"cell": {"a": 10.689, "b": 8.35, "c": 6.774, "beta": 127.12}, "sites": [["Ir", "4i", 0.2427, 0, 0.1208], ["In", "4i", 0.4433, 0, 0.658], ["In", "8j", 0.2242, 0.1877, 0.7598], ["Sn", "4i", 0.0628, 0, 0.278]], "relaxed_in": "r²SCAN", "before_relaxation": {"source": "a calculated one from the Alexandria database", "space_group": "C2/m", "cell": {"a": 10.705, "b": 8.543, "c": 6.755, "beta": 126.97}, "sites": [["Ir", "4i", 0.2425, 0, 0.12], ["In", "4i", 0.4449, 0, 0.665], ["In", "8j", 0.231, 0.191, 0.7625], ["Sn", "4i", 0.0617, 0, 0.2807]]}}, "notes_on_the_results": {"notes": ["No lower state came from starting with parallel or opposed spins."]}, "run_times": {"relaxation_and_ground_state": ["The learned potential PET-MAD, first guess at the structure, which DFT may not use (10 atoms): 10 s on 4 vCPUs (AMD EPYC).", "r²SCAN single point, 5 runs (10 atoms): from 19 s (140 k-points, light settings) to 24 s (45 k-points, spin-polarised) on 4 vCPUs (Intel Xeon), summing to 1.7 min.", "r²SCAN single point, 8 runs: from 11 s to 19 s (both of those: 10 atoms, 140 k-points, spin-polarised, light settings) on 16 vCPUs (Intel Xeon), summing to 2.1 min.", "r²SCAN relaxation, 2 runs (10 atoms): 17 s (180 k-points, 8 steps) and 34 s (360 k-points, 5 steps) on 16 vCPUs (Intel Xeon).", "r²SCAN single point with band energies (10 atoms, 192 k-points, bands at 242 k-points): 26 s on 16 vCPUs (Intel Xeon).", "r²SCAN single point with density of states (10 atoms, 105 k-points, 840-point k-mesh for the density of states): 19 s on 16 vCPUs (Intel Xeon).", "r²SCAN+SOC single point with density of states (10 atoms, 105 k-points, 840-point k-mesh for the density of states): 57 s on 16 vCPUs (Intel Xeon).", "Together these used 83 vCPU-minutes."]}}